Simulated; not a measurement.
{"formula": "WAl4", "space_group": "Cm", "property": "an error bar on a formation energy", "method": {"name": "BEEF-vdW's ensemble, starting from the crystal as relaxed in r²SCAN", "program": "VASP 6.6.1", "settings": {"compare": "elements"}, "run_in": "BEEF-vdW", "as_run": ["Energies in BEEF-vdW, by VASP. Each spread is one standard deviation over its ensemble of functionals, with the structures and densities held.", "The crystal was relaxed again in BEEF-vdW, without spin, as its ground state had no moments, and its volume grew by 1.7%."], "by_quantity": ["formation energy: BEEF-vdW, with its ensemble's spread"], "in_general": "The crystal, its elements and competing phases are relaxed in BEEF-vdW, which has an ensemble of variants (Wellendorff et al., 2012). All variants are GGAs with the same dispersion, so their spread misses shared errors. Of our 124 nonmagnetic compounds, 65% had a measured enthalpy within one spread. BEEF-vdW's formation enthalpies averaged 0.18 eV per atom too shallow for insulators, 0.12 for carbides, nitrides and borides, and about right for intermetallics. VASP gives the energies, their parts, forces and stresses, and ASE makes the ensemble's members from the parts. Our own scripts step the structures to their minima, take differences between phases, and work out the members' spread and shares."}, "notes": ["Energies in BEEF-vdW, by VASP. Each spread is one standard deviation over its ensemble of functionals, with the structures and densities held.", "It wasn't set against any competing phase."], "values": {"formation_energy_in_BEEF-vdW_in_eV_per_atom": -0.142, "spread_of_the_formation_energy_over_BEEF-vdW's_ensemble_in_eV_per_atom": 0.06}, "structure": {"cell": {"a": 5.242, "b": 17.69, "c": 5.201, "beta": 99.76}, "sites": [["W", "2a", 0, 0, 0], ["W", "4b", 0.1609, 0.3634, 0.6634], ["Al", "2a", 0.4862, 0, 0.8404], ["Al", "2a", 0.8431, 0, 0.4791], ["Al", "4b", 0.1749, 0.1181, 0.7762], ["Al", "4b", 0.2986, 0.2341, 0.4129], ["Al", "4b", 0.3165, 0.3753, 0.1872], ["Al", "4b", 0.3359, 0.0769, 0.3029], ["Al", "4b", 0.4671, 0.2496, 0.9212]], "relaxed_in": "r²SCAN", "starting_structure": "a calculated one from the Materials Project"}, "notes_on_the_results": {"notes": ["The crystal was relaxed again in BEEF-vdW, without spin, as its ground state had no moments, and its volume grew by 1.7%.", "Formation energy: −0.142 eV per atom, with a spread of 0.060, from bcc W (space group Im-3m) and fcc Al (space group Fm-3m)."], "on_the_method": {"uncertainty_of_the_calculation": {"formation energy": "0.06 eV per atom"}}}, "run_times": {"this_calculation": ["VASP, BEEF-vdW single point, 2 runs (15 atoms): 29 s (20 k-points, light settings) and 87 s (224 k-points) on 32 vCPUs.", "The learned potential PET-OMat, finite-difference Hessian to precondition DFT's relaxation (15 atoms): 11 s on 4 vCPUs (AMD EPYC).", "VASP, BEEF-vdW relaxation (15 atoms, 108 k-points, 4 steps): 2.5 min on 32 vCPUs (AMD EPYC).", "VASP, BEEF-vdW single point with its error ensemble (15 atoms, 224 k-points): 2.0 min on 32 vCPUs (AMD EPYC).", "VASP, BEEF-vdW single point with its error ensemble, 2 runs (1 atom, 19×19×19 k-mesh): 16 to 21 s each on 16 vCPUs (AMD EPYC).", "Together these used 3.6 vCPU-hours."]}}